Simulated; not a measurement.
{"formula": "Pd3CuAg2", "space_group": "P-3m1", "property": "electric field gradients and quadrupole couplings", "method": {"name": "r²SCAN", "program": "our DFT code", "known_error": "In our tests on 74 crystals, 83 quadrupole couplings of various elements lay typically 10% from the measured ones, and within 25% four times in five, though small ones can be far off."}, "notes": ["The gradients are for atoms at rest. Vzz is the tensor's principal value of largest size. A coupling is the size of eQVzz/h, for the isotope's tabulated quadrupole moment Q (Stone, IAEA, INDC(NDS)-0833, 2021). A site's number counts its element's sites in the structure's order."], "caution": "Some of these results are doubtful; see the notes after them.", "values": {"sites": {"Pd1": {"Vzz_1e21_V_per_m2": -1.28, "asymmetry": 0.0, "isotope": "105Pd", "quadrupole_coupling_size_MHz": 20.4, "highest_NQR_line_MHz": 6.12}, "Pd2": {"Vzz_1e21_V_per_m2": null}, "Cu": {"Vzz_1e21_V_per_m2": -1.92, "asymmetry": 0.0, "Vzz_axis": "along c", "isotope": "63Cu", "quadrupole_coupling_size_MHz": 10.2, "highest_NQR_line_MHz": 5.11}, "Ag": {"Vzz_1e21_V_per_m2": -2.97, "asymmetry": 0.0}}}, "structure": {"cell": {"a": 2.793, "c": 13.417}, "sites": [["Pd", "1a", 0, 0, 0], ["Pd", "2d", "1/3", "2/3", 0.348], ["Cu", "1b", 0, 0, 0.5], ["Ag", "2d", "1/3", "2/3", 0.8264]], "relaxed_in": "r²SCAN", "starting_structure": "a calculated one from the Open Quantum Materials Database"}, "ground_state": {"method": "r²SCAN", "program": "our DFT code", "energy_above_hull_meV_per_atom": 21, "magnetic_order": "none"}, "notes_on_the_results": {"notes": ["In 10²¹ V/m², Vzz comes out as +0.18 (asymmetry 0.00) at Pd2. That isn't given as a value, since it changes much with the k-points.", "At Cu, a coarser mesh of k-points changes the gradient by 6%.", "By Löwdin's projections, Cu's d orbitals hold 9.80 electrons, and dxy + dx²−y² − (dxz + dyz)/2 − dz² is +0.03, with z along the axis of Vzz. These counts move charge from anions to cations, so they compare only between sites with like neighbours, and to about 0.03 electron. A positive imbalance makes Vzz more positive, but uneven p orbitals, which aren't counted, often outweigh it.", "The gradient at Pd1 is what is left of large parts that cancel. In our repeats of gradients over 0.3 × 10²¹ V/m² that passed our other checks, our DFT code's and VASP's sizes differed by over a quarter at 3 of 36 sites of Pd and 12 of 55 of Pt.", "At Pd1 and Ag, a coarser mesh of k-points may change the gradient by up to a quarter, or by 0.04 × 10²¹ V/m² where it is small."]}, "run_times": {"this_property": ["Our DFT code, r²SCAN single point with electric field gradients (6 atoms, 4,500 k-points): 16 s on 16 vCPUs (AMD EPYC).", "Our DFT code, r²SCAN single point with electric field gradients (6 atoms, 2,304 k-points): 26 s on 4 vCPUs (AMD EPYC).", "Our DFT code, r²SCAN single point (6 atoms, 972 k-points): 20 s on 4 vCPUs (AMD EPYC).", "Together these used 7.3 vCPU-minutes."]}}